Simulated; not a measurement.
{"formula": "CaCrAl11", "space_group": "C2/m", "property": "Bader charges", "method": {"name": "r²SCAN, with Bader's analysis of the density", "program": "our DFT code", "known_error": "In our tests on over 100 crystals, our DFT code's and VASP's mean charges of an element differed by 0.01 e in the median, and by about 0.3 e at most, in perchlorates, where our DFT code's match a calculation with all the electrons."}, "notes": ["Sites are numbered by element in the order of the structure's list, and are given only where an element's atoms differ by 0.05 e or more.", "A Bader charge is not an oxidation state: in a salt it's usually smaller, and in an alloy it also counts how the atoms share the space.", "Our own script averages the atoms' charges, and gives any maximum of the density on a bond between two like atoms of a non-metal or metalloid to those atoms.", "Electrons between the atoms, as in an electride, count as an atom's unless the density has a maximum there.", "The remaining notes are on the crystal's structure and ground state.", "r²SCAN puts the magnetic metals Cr, Fe and Co too low in energy beside many of their compounds, so one that has been made can seem unstable, most of all where that element is among its competing phases.", "r²SCAN can give a metal moments that are too large, or that the real one lacks, and can choose the wrong order."], "values": {"mean_charges_e": {"Ca": 1.33, "Cr": -0.68, "Al": -0.06}, "charges_of_unlike_sites_e": {"Al1": -0.11, "Al2": -0.31, "Al3": -0.13, "Al4": 0.15}, "mean_basin_volumes_Å3": {"Ca": 13.9, "Cr": 17.5, "Al": 17.3}}, "structure": {"cell": {"a": 5.23, "b": 12.858, "c": 7.086, "beta": 111.58}, "sites": [["Ca", "2a", 0, 0, 0], ["Cr", "2d", 0, 0.5, 0.5], ["Al", "2c", 0, 0, 0.5], ["Al", "4e", 0.25, 0.25, 0], ["Al", "8j", 0.1062, 0.3908, 0.2253], ["Al", "8j", 0.1921, 0.1734, 0.3602]], "relaxed_in": "r²SCAN", "starting_structure": "a calculated one from the Alexandria database"}, "ground_state": {"method": "r²SCAN", "program": "our DFT code", "energy_above_hull_meV_per_atom": 30, "magnetic_order": "antiferromagnetic"}, "run_times": {"this_property": ["Our DFT code, r²SCAN single point with Bader charges (26 atoms, 192 k-points, spin-polarised): 60 s on 16 vCPUs (AMD EPYC)."]}}